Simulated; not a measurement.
{"formula": "Fe5Zn4", "space_group": "I4/mmm", "property": "orbital make-up of the electronic states", "method": {"name": "r²SCAN, with Löwdin's projections of the states", "program": "our DFT code", "known_error": "In our tests on 61 crystals, our DFT code and VASP agreed within 0.05 eV on a centre and 1 point on a share nine times in ten, but another choice of orbitals often changes a share by 10 to 60% of itself, and typically moves a centre by 0.1 eV, or by 0.3 for an early metal's d and 0.7 for a metal's p."}, "notes": ["Our DFT code projects the states on free atoms' orbitals, made orthogonal by Löwdin's method, and our own script averages over energy, so counts and shares are approximate.", "A shell's centre is the mean energy of the middle 80% of its filled states, over all its element's atoms, and its marks are the means around their 10% and 90% points. Its count includes its share of the bonds, so a formally empty shell has one too.", "In our tests against measurement (in arXiv:1505.05245 and arXiv:2007.11150), r²SCAN put the d states of Zn and Cd 1.6 to 3.2 eV too high.", "Energies are from the Fermi level, and states are counted down to −12 eV, or −17 for Zn 3d. A shell may have gaps between its marks, so its centre is a mean and needn't be a level. Weight in a distant band can pull a mark far out, and the centre too.", "Densities of states are of both spins, and are converged to about 5%, except beside narrow peaks and in dips. Those at the Fermi level are averaged over about 0.1 eV, so beside a steep edge they take in its tail.", "The rest of the states lies in shells that aren't named, such as most elements' outer s, or in no orbital, as between the atoms. Most metals' empty p shells aren't projected on, so their neighbours' counts and shares take in part of that weight.", "The remaining notes are on the crystal's structure and ground state.", "r²SCAN puts the magnetic metals Cr, Fe and Co too low in energy beside many of their compounds, so one that has been made can seem unstable, most of all where that element is among its competing phases.", "r²SCAN can give a metal moments that are too large, or that the real one lacks, and can choose the wrong order."], "structure": {"cell": {"a": 7.882, "c": 3.624}, "sites": [["Fe", "2a", 0, 0, 0], ["Fe", "8h", 0.3343, 0.3343, 0], ["Zn", "8i", 0.328, 0, 0]], "relaxed_in": "r²SCAN", "starting_structure": "a calculated one from the Alexandria database"}, "values": {"filled_shells": {"Fe 3d": {"electrons_per_atom": 6.9, "centre_eV": -2.61, "lower_mark_eV": -4.5, "upper_mark_eV": -0.8}, "Zn 3d": {"electrons_per_atom": 10.0, "centre_eV": -7.7, "lower_mark_eV": -8.2, "upper_mark_eV": -7.2}}, "states_at_the_fermi_level_per_eV_per_atom": 0.55, "mean_states_per_eV_per_atom_in_ranges_from_the_fermi_level": {"−1.5 to 0 eV": 0.72, "−0.3 to 0 eV": 0.54, "0 to 0.3 eV": 0.51, "0 to 1.5 eV": 0.58}, "shares_at_the_fermi_level_percent": {"Fe 3d": 69, "Zn 3d": 1, "the rest": 30}, "states_at_the_fermi_level_per_eV_per_atom_of_its_element": {"Fe 3d": 0.69, "Zn 3d": 0.011}}, "ground_state": {"method": "r²SCAN", "program": "our DFT code", "energy_above_hull_meV_per_atom": 34, "magnetic_order": "ferromagnetic"}, "notes_on_the_results": {"notes": ["Within 1.5 eV of the Fermi level the density of states, per eV and atom and averaged over about 0.1 eV, is highest (1.16) at the lower end of that range. Within 1.5 eV of the Fermi level it is lowest (0.36) at +0.70 eV."]}, "run_times": {"this_property": ["Our DFT code, r²SCAN single point with density of states (9 atoms, 11×11×11 k-mesh, 20×20×20 k-mesh for the density of states, spin-polarised): 81 s on 16 vCPUs (AMD EPYC)."]}}